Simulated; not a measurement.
{"title": "Diffusion of Li through Ta₂N, by Ta vacancies", "series": ["Guests in Ta₂N, on the Ta site", "Li in conducting nitrides, on a metal's site"], "method": "Plane-wave PAW DFT in our DFT code, in a neutral periodic cell of the ideal crystal, of fixed size, at 0 K, with no zero-point energy or spin–orbit coupling. The learned potential PET-OMat-S 1.0 proposed starting structures, and gives none of the values. r²SCAN relaxed them with quicker settings: a 2×2×2 k-mesh, a smearing of 0.2 eV, coarser grids, larger cores for a host's late metals, and plane waves that fade out around 390 eV. r²SCAN's energies are single points at those structures, on a 6×6×6 mesh (interpolated from a coarser one) with that cutoff at 510 eV and a search for lower electronic and magnetic states, and are extrapolated from a smearing of 0.1 eV to none. PBEsol, RPBE and optB86b-vdW gave single points on the coarse mesh, with spin only where r²SCAN has moments and with those structures stretched to each one's own lattice, and take r²SCAN's correction for the mesh. Tantalum has 13 valence electrons.", "search": "The potential found 26 forms and tried 97 paths between them. r²SCAN then made 20 relaxations, screened the saddles that could matter by single points, and made 9 climbing-image elastic bands, from bent starts. No saddle's vibrations were calculated. The search allows one vacancy, within 5.5 Å of the guest, and at most one host atom on a wrong site, so it leaves out clusters of vacancies. This is diffusion through the perfect lattice, while in a real film grain boundaries are often much faster.", "definitions": "The migration barrier is the highest saddle of the lowest path found on which the guest can travel without end, over the defect's lowest form. The pair has to travel as a whole, so the vacancy must also get round the guest, or leave it and come back. A binding energy is positive where the two attract. The activation energies are the highest saddle over the lone guest on its site, with and without the cost of making the vacancy, and hold at low temperature while few guests are paired. But where a vacancy costs less than the binding energy, most guests on these sites are paired in equilibrium, so the one with equilibrium vacancies counts from the pair, and equals the migration barrier. Clusters aren't allowed for. A guest that prefers another sort of site has to pay that difference too. A removed host atom goes to a reservoir at either of two limits. Each is where the host meets that pure element (body-centred cubic Ta; N₂ gas) or, if that comes first, where the other element's vacancies cost nothing. Each method has its own limits, which are named as in r²SCAN. These are outer bounds, which ignore antisites, the host's other compounds and any that the guest would form. A relaxation volume is by how much the defect would swell the crystal at a fixed shape (which the bulk modulus also assumes), and directions are on the conventional cell's three axes.", "known_errors": "Against measurements, the main method's activation energies with equilibrium vacancies, taken at a pure element's chemical potential or midway between the two and not at these records' narrower limits, were 51% off on average (2.25 eV, and at worst 101% too high, for Mo in MoSi₂) for 10 cases in TiC, ZrC, NbC, NiAl, MoSi₂, TiSi₂, CoSi₂ and TiN, and 9 were too high. That misses our mark for the values. The other functionals erred alike. The cell's size and the search's limits explain a part. The rest, which wasn't tested, is probably that real samples are off stoichiometry, and diffuse by clusters of defects or along boundaries. So diffusion in a real film may be many decades faster. The barrier wasn't checked apart from the other terms. In tests, a final mesh 1.6 times as dense moved 9 barriers by 0.01 eV on average (0.4% of their size, and 0.03 eV at most), and 21 vacancies' formation energies by 0.03 eV on average (1.4% of their size, and 0.13 eV at most). Cells of twice the size moved 14 barriers by 0.09 eV on average (3.0% of their size, and 0.39 eV at most), and 12 vacancies' formation energies by 0.07 eV on average (2.3% of their size, and 0.29 eV at most). VASP in our DFT code's place moved 7 barriers by 0.01 eV on average (0.3% of their size, and 0.02 eV at most), and 4 vacancies' formation energies by 0.01 eV on average (0.3% of their size, and 0.02 eV at most). The search can miss a lower path or form. Of 53 routes that a test searched again, twice as hard and with other potentials, 4 ended with a saddle or a resting form over 0.1 eV lower, and 2 with one that much higher, by up to 23% of the barrier. Binding energies are less sure in proportion. The denser mesh moved 7 of them by 0.03 eV on average (9% of their size, and 0.06 eV at most), and the larger cells moved 10 by 0.04 eV (10%, and 0.14 eV at most).", "host": {"name": "Ta₂N", "structure": "ε-Fe₂N type, a hexagonal metal with half its octahedral holes filled", "space_group": "P-31m (162)", "r²SCAN lattice constants, Å": [5.29, 5.29, 4.931], "r²SCAN bulk modulus, GPa": 298, "supercell": "108 sites, at least 11.67 Å from their images", "formation energy, eV per atom": {"r²SCAN": -1.03, "PBEsol": -1.06, "RPBE": -0.78, "optB86b-vdW": -1.03}, "r²SCAN mean Bader charges, e": {"Ta": 0.93, "N": -1.86}, "r²SCAN chemical potentials, in eV from the pure elements'": {"Ta-rich": {"Ta": 0.0, "N": -3.09}, "N-rich": {"Ta": -1.54, "N": 0.0}}}, "values": {"migration barrier, eV": {"r²SCAN": 3.63, "PBEsol": 3.56, "RPBE": 3.43, "optB86b-vdW": 3.44}, "vacancy's formation energy, eV": {"against pure Ta": {"r²SCAN": 2.55, "PBEsol": 2.77, "RPBE": 2.24, "optB86b-vdW": 2.67}, "Ta-rich": {"r²SCAN": 2.55, "PBEsol": 2.77, "RPBE": 2.24, "optB86b-vdW": 2.67}, "N-rich": {"r²SCAN": 1.0, "PBEsol": 1.18, "RPBE": 1.06, "optB86b-vdW": 1.12}}, "activation energy with equilibrium vacancies, eV": {"Ta-rich": {"r²SCAN": 5.93, "PBEsol": 6.07, "RPBE": 5.43, "optB86b-vdW": 5.87}, "N-rich": {"r²SCAN": 4.39, "PBEsol": 4.48, "RPBE": 4.26, "optB86b-vdW": 4.32}}, "binding energy of the lowest pair, eV": {"r²SCAN": 0.24, "PBEsol": 0.26, "RPBE": 0.23, "optB86b-vdW": 0.24}, "activation energy at a fixed concentration of vacancies, eV": {"r²SCAN": 3.38, "PBEsol": 3.3, "RPBE": 3.2, "optB86b-vdW": 3.2}, "r²SCAN binding energy of a pair 4.93 Å apart, partly with the quicker settings, eV": 0.01, "the path's highest hop that moves the guest": {"in which": "the guest moves 2.87 Å", "its top over the lowest pair, eV": {"r²SCAN": 1.41, "PBEsol": 1.43, "RPBE": 1.31, "optB86b-vdW": 1.37}}, "directions": "That barrier is for travel within the (0 0 1) plane or any equivalent. A vacancy that goes further than 5.5 Å from the guest wasn't tried, and might open more directions at that barrier.", "migration barrier in all three dimensions (an upper bound), eV": {"r²SCAN": 4.04, "PBEsol": 3.97, "RPBE": 3.85, "optB86b-vdW": 3.84}, "agreement": "r²SCAN, PBEsol, RPBE and optB86b-vdW put the migration barrier from 3.43 to 3.63 eV, a spread of 6% of r²SCAN's value."}, "rates": {"about": "Each is log₁₀ of a rate in s⁻¹, as ν exp(−E/kT) with that functional's energy. ν is 3.2 THz, the frequency in a sine-shaped well of the limiting hop's r²SCAN height, length and mass. That leaves out the entropy and the number of equivalent hops, which can add two or more decades, and an error of 0.1 eV is 0.75 decades at 400 °C.", "one pair's passages over the highest saddle": {"100 °C": {"r²SCAN": -36.5, "PBEsol": -35.6, "RPBE": -33.8, "optB86b-vdW": -33.9}, "400 °C": {"r²SCAN": -14.7, "PBEsol": -14.2, "RPBE": -13.2, "optB86b-vdW": -13.2}, "800 °C": {"r²SCAN": -4.5, "PBEsol": -4.2, "RPBE": -3.6, "optB86b-vdW": -3.6}}}, "the lowest form, in r²SCAN": {"form": "The guest is on a site of Ta, 0.11 Å from its centre. Empty site: Ta (3.1 Å from the guest).", "guest's nearest atoms' distances, Å": {"N": [2.12, 2.12, 2.13]}, "guest's Bader charge, e": 0.86, "guest's Bader volume, Å³": 3.1, "guest's moment, μB": 0.0, "relaxation volume, Å³": -6.8, "atoms around the guest (x y z from it, Å)": "N -0.92 -1.53 -1.14; N -0.92 1.53 -1.14; N 1.65 0.00 1.35; Ta -1.79 0.00 -2.34; Ta 0.79 -1.54 -2.41; Ta 0.79 1.55 -2.41; Ta 2.56 -1.51 0.13; Ta 2.56 1.52 0.13; Ta -0.07 -3.04 0.09; Ta -0.07 3.04 0.09; Ta 0.80 -1.54 2.53; Ta 0.80 1.54 2.53; Ta -2.68 -1.52 0.11; Ta -2.68 1.52 0.11"}, "the highest saddle, in r²SCAN": {"on a hop in which": "an atom of Ta moves 3.05 Å", "that atom's nearest atoms' distances, Å": {"N": [2.03, 2.37, 2.52], "Li": [2.62]}, "guest's nearest atoms' distances, Å": {"N": [2.03, 2.1, 2.17], "Ta": [2.62]}, "guest's Bader charge, e": 0.85, "guest's Bader volume, Å³": 2.8, "guest's moment, μB": 0.0, "relaxation volume, Å³": -6.3, "atoms around the guest (x y z from it, Å)": "N -0.98 -1.51 -0.94; N -0.99 1.58 -0.97; N 1.48 0.04 1.58; Ta -0.85 0.40 2.45; Ta 0.74 -1.52 -2.20; Ta 0.74 1.59 -2.20; Ta -1.86 0.04 -2.13; Ta 2.42 1.54 0.44; Ta 2.51 -1.51 0.33; Ta -0.11 -3.02 0.30; Ta -2.69 -1.43 0.37; Ta -0.15 3.06 0.28; Ta -2.69 1.52 0.36; Ta 0.90 -1.58 2.73"}, "path": {"about": "Energies here are r²SCAN's with the quicker settings, over form A, which is the lowest with the final ones. These hops can be repeated without end, and each round advances the guest by 2.65 Å along [0 1 0] on average.", "forms": {"A": {"energy, eV": 0.0, "form": "The guest is on a site of Ta, 0.11 Å from its centre. Empty site: Ta (3.1 Å from the guest)."}, "B": {"energy, eV": 0.83, "form": "The guest is on a site of Ta, 0.07 Å from its centre. Empty site: Ta (2.9 Å from the guest)."}}, "hops": [{"from": "A", "to": "B", "in which": "an atom of Ta moves 3.05 Å", "top, eV": 3.6}, {"from": "B", "to": "B", "in which": "the guest moves 2.87 Å", "top, eV": 1.38}, {"from": "B", "to": "A", "in which": "an atom of Ta moves 3.05 Å", "top, eV": 3.6}, {"from": "A", "to": "A", "in which": "the guest moves 3.22 Å", "top, eV": 1.33}]}, "run_times": ["r²SCAN relaxation of the perfect supercell, in our DFT code (108 atoms): 62 s on 16 vCPUs (AMD EPYC).", "r²SCAN single points at the full cutoff, on the fine mesh with a search for lower electronic states, and on the coarse mesh, in our DFT code, 9 runs (107 to 108 atoms): 356 to 936 s each on 32 vCPUs (AMD EPYC, AMD EPYC 9755, Intel Xeon).", "single points in PBEsol, RPBE, optB86b-vdW, in our DFT code, 4 runs (107 to 108 atoms): 112 to 3,154 s each on 8 vCPUs (AMD EPYC, Intel Xeon).", "relaxations of a reference crystal or molecule in each functional, in our DFT code, 8 runs (1 to 9 atoms): 4 to 60 s each on 8 vCPUs (AMD EPYC).", "a search for forms and paths with the learned potential PET-OMat-S 1.0, which only proposes structures (107 atoms): 673 s on 8 vCPUs (AMD EPYC).", "a stretch of the search for the lowest path, which is many r²SCAN relaxations and elastic bands, in our DFT code, 3 runs (107 atoms): 489 to 2,924 s each on 16 vCPUs (Intel Xeon).", "a search for single sites' forms with the learned potential PET-OMat-S 1.0, which only proposes structures, 2 runs (107 to 108 atoms): 50 to 506 s each on 4 vCPUs (AMD EPYC).", "r²SCAN relaxations of one site, in our DFT code, 2 runs (107 to 108 atoms): 120 to 264 s each on 8 vCPUs (AMD EPYC, Intel Xeon)."]}